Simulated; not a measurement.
{"formula": "BaSi3", "space_group": "P6_3/mmc", "property": "Bader charges", "method": {"name": "r²SCAN, with Bader's analysis of the density", "program": "our DFT code", "known_error": "In our tests on over 100 crystals, our DFT code's and VASP's mean charges of an element differed by 0.01 e in the median, and by about 0.3 e at most, in perchlorates, where our DFT code's match a calculation with all the electrons."}, "notes": ["A Bader charge is not an oxidation state: in a salt it's usually smaller, and in an alloy it also counts how the atoms share the space.", "Our own script averages the atoms' charges, and gives any maximum of the density on a bond between two like atoms of a non-metal or metalloid to those atoms.", "Electrons between the atoms, as in an electride, count as an atom's unless the density has a maximum there."], "structure": {"cell": {"a": 6.881, "c": 4.573}, "sites": [["Ba", "2c", "1/3", "2/3", 0.25], ["Si", "6h", 0.8806, 0.7612, 0.25]], "relaxed_in": "r²SCAN", "starting_structure": "a calculated one from the Alexandria database"}, "values": {"mean_charges_e": {"Ba": 1.25, "Si": -0.42}, "mean_basin_volumes_Å3": {"Ba": 26.9, "Si": 22.3}}, "ground_state": {"method": "r²SCAN", "program": "our DFT code", "energy_above_hull_meV_per_atom": 116, "magnetic_order": "none"}, "run_times": {"this_property": ["Our DFT code, r²SCAN single point with Bader charges (8 atoms, 704 k-points): 16 s on 4 vCPUs (Intel Xeon)."]}}